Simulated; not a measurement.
{"formula": "Pd(SO4)2", "space_group": "C2/m", "property": "lattice thermal conductivity", "of": {"temperature_K": 600}, "method": {"name": "the phonons' Boltzmann equation with three-phonon, four-phonon and isotope scattering, and wave-like tunnelling between branches, on forces from r²SCAN+rVV10", "program": "The DFT code, and phono3py 4.13, with our own scripts for the force constants, the four-phonon rates and the isotopes' scattering", "known_error": "In our test of r²SCAN+rVV10 near 300 K on 14 crystals of layers or chains, and none of molecules, it was typically a factor of 1.4 from the measured value, and mostly too high. Our first tests had four-phonon rates from the quartic constants alone. With this record's method, on r²SCAN's or r²SCAN+rVV10's forces from the DFT code, 68 crystals' conductivities near 300 K lay a median of 12% above their measured values, and missed them by a factor of 1.3 on average. Most of those have no molecular ion."}, "notes": ["The crystal is taken as perfectly ordered, and any mixing of its elements on one kind of site, as in a solid solution, would usually lower the conductivity, and greatly if their masses differ widely.", "The conductivity is a mean over directions, for the perfect lattice as it is at 0 K, whether or not that survives to this temperature.", "The force constants were fitted to the forces in 128 randomly displaced supercells, with Born charges found by perturbation theory with r²SCAN.", "The strongest bonds set the cubic forces' share, which says little of a loosely held atom.", "The carriers' medians are weighted by the heat that each mode carries, and that of the free path needn't be the product of the other two. These medians follow whichever modes still carry the heat, so more scattering can raise them.", "The carriers' speed along a direction is only its part that way, and the figures that name no direction are of the mean.", "Branches are counted from the lowest at each wavevector.", "The phonons' mesh has 770 wavevectors, and a listed mode's share of the heat is that of all its equivalent wavevectors together. The modes nearest Γ also stand for the longer waves that the mesh misses, so their shares, and those of the lowest frequencies, depend on the mesh. The four-phonon rates are sampled at random, so the lifetime and share of a mode that is scattered mostly that way can be far off.", "Tunnelling between branches is in the conductivity, and is left out of the shares of the heat and of the medians.", "An element's sites are numbered in the order in which the structure lists them.", "Wavevectors q are in the reciprocal axes of the conventional cell.", "The remaining notes are on the crystal's structure and ground state.", "In our tests on compounds of Rh, Ir, Pd, Pt or Au with oxygen or a halogen, the gap in r²SCAN+rVV10 was typically 30 to 50% narrower than HSE06's, which may itself be too wide."], "caution": "The crystal's structure or ground state is in some doubt; see the notes after the results.", "values": {"conductivity_W_per_m_K": 3.1, "conductivity_by_axis_W_per_m_K": {"a": 1.2, "b": 0.44, "c": 8.0}, "principal_conductivities_W_per_m_K": [0.44, 0.84, 8.0], "isotopically_pure_conductivity_W_per_m_K": 3.1, "conductivity_in_100_nm_grains_W_per_m_K": 2.7, "conductivity_by_axis_within_one_100_nm_grain_W_per_m_K": {"a": 1.1, "b": 0.4, "c": 7.1}, "frequency_below_which_heat_is_carried_in_100_nm_grains_cm-1": {"50%": 88, "90%": 355}, "percent_of_heat_by_the_lowest_three_branches_in_100_nm_grains": 51, "lattice_thermal_diffusivity_mm2_per_s": 1.1, "isochoric_heat_capacity_MJ_per_m3_K": 2.77, "heat_carriers": {"median_free_path_nm": 6.5, "median_speed_km_per_s": 2.7, "median_lifetime_ps": 2.0, "percent_of_heat_capacity_that_carries_half_the_heat": 3.4}, "heat_carriers_along_the_best_direction": {"median_speed_km_per_s": 2.7, "median_lifetime_ps": 1.9, "percent_of_heat_capacity_that_carries_half_the_heat": 2.9}, "heat_carriers_along_the_worst_direction": {"median_speed_km_per_s": 1.1, "median_lifetime_ps": 2.6, "percent_of_heat_capacity_that_carries_half_the_heat": 0.61}, "frequency_below_which_heat_is_carried_cm-1": {"50%": 81, "90%": 327}, "percent_of_heat_by_frequency_cm-1": {"0 to 100": 59, "100 to 200": 17, "200 to 300": 10, "300 to 400": 5, "400 to 500": 1, "500 to 600": 2, "600 to 700": 3, "over 700": 3}, "percent_of_heat_by_branch": {"1": 13, "2": 15, "3": 27, "4": 11, "5": 5, "6": 3, "7 to 33": 26}, "modes_that_carry_the_most_heat": [{"branch": 3, "at": "q = (0, 0, 1/11)", "equivalent_wavevectors": 2, "frequency_cm-1": 41, "speed_km_per_s": 6.1, "lifetime_ps": 15, "percent_of_heat": 3.0}, {"branch": 3, "at": "q = (0, 1/7, 1/11)", "equivalent_wavevectors": 4, "frequency_cm-1": 44, "speed_km_per_s": 5.7, "lifetime_ps": 9.4, "percent_of_heat": 3.0}, {"branch": 3, "at": "q = (1/5, 0, −1/11)", "equivalent_wavevectors": 2, "frequency_cm-1": 42, "speed_km_per_s": 5.6, "lifetime_ps": 13, "percent_of_heat": 2.2}, {"branch": 3, "at": "q = (1/5, 1/7, −1/11)", "equivalent_wavevectors": 4, "frequency_cm-1": 45, "speed_km_per_s": 5.0, "lifetime_ps": 7.4, "percent_of_heat": 1.8}, {"branch": 3, "at": "q = (1/5, 0, −2/11)", "equivalent_wavevectors": 2, "frequency_cm-1": 80, "speed_km_per_s": 5.8, "lifetime_ps": 8.6, "percent_of_heat": 1.2}, {"branch": 2, "at": "q = (1/5, 0, 0)", "equivalent_wavevectors": 2, "frequency_cm-1": 16, "speed_km_per_s": 2.9, "lifetime_ps": 19, "percent_of_heat": 0.9}, {"branch": 3, "at": "q = (1/5, 1/7, 1/11)", "equivalent_wavevectors": 4, "frequency_cm-1": 49, "speed_km_per_s": 5.2, "lifetime_ps": 4.1, "percent_of_heat": 0.9}, {"branch": 3, "at": "q = (0, 1/7, 2/11)", "equivalent_wavevectors": 4, "frequency_cm-1": 82, "speed_km_per_s": 5.6, "lifetime_ps": 3.6, "percent_of_heat": 0.9}], "heat_capacity_weighted_anharmonic_linewidth_percent_of_frequency": 2.6, "cubic_forces_at_classical_thermal_displacements_percent_of_harmonic": 19, "four_phonon_percent_of_heat_carrying_phonons_scattering": 17, "tunnelling_percent_of_conductivity": 9}, "structure": {"cell": {"a": 9.518, "b": 6.59, "c": 4.55, "beta": 100.8}, "sites": [["Pd", "2a", 0, 0, 0], ["S", "4i", 0.1966, 0, 0.6576], ["O", "4i", 0.1748, 0, 0.321], ["O", "4i", 0.3467, 0, 0.7636], ["O", "8j", 0.115, 0.1754, 0.7654]], "relaxed_in": "r²SCAN+rVV10", "starting_structure": "a calculated one from the Alexandria database"}, "ground_state": {"method": "r²SCAN+rVV10", "program": "dft", "energy_above_hull_meV_per_atom": 0, "magnetic_order": "none"}, "notes_on_the_results": {"notes": ["The isotopes' scattering is by Tamura's formula, with each atom's density of modes from our own sum over 30,303 wavevectors, in place of phono3py's widths.", "The four-phonon rates are our own sum of the golden rule. Beside the quartic constants, their amplitude has the cubic ones in second order, which cancel much of the quartic term where stiff bonds swing.", "Resonances, which the three-phonon rates already count, are subtracted from the four-phonon ones, and a rate that then falls below zero is set to zero.", "The direction of the lowest principal value lies along b.", "Across weak bonds the value is the least sure: in three layered crystals, other random supercells moved it by 11 to 24%, and the ratio of the best direction to the worst by up to 37%. The middle principal value, 0.84, may be too high, since 25% of it is tunnelling between modes, which this method overestimates across weakly bound chains or molecules.", "The conductivity would be 26% higher without four-phonon scattering, and 12% lower in the relaxation-time approximation.", "Our own correction for the longest sound waves, which phono3py's mesh samples poorly, gives 6% of the conductivity.", "The grains' walls are taken to scatter every phonon. The conductivity in grains includes 0.29 W/(m K) of tunnelling, which was calculated again with the walls' scattering added to the modes' widths. The values by axis within one grain include tunnelling.", "Tunnelling isn't calculated again for the mean values without four-phonon scattering and with one isotope of each element, but is held at 0.29 W/(m K).", "By the fitted force constants, the lowest optical mode at Γ is 85 cm⁻¹, moving the atoms mostly along b, with 75% of its kinetic energy on O (46% on O2 and 23% on O3) and 25% on S; and the lowest mode of the waves that double the cell, at q = (1/2, 1/2, 0), is 22 cm⁻¹, with 42% of its kinetic energy on O (21% on O3 and 11% on O1), 37% on Pd and 21% on S. Under 40 cm⁻¹ the fit can be off by tens of cm⁻¹, and can hide a weak instability. A mode can be low because its atoms are heavy, so these shares needn't show which atom is held most loosely.", "A separate calculation of its harmonic spectrum, by frozen waves, found no imaginary mode at its own wavevectors.", "The remaining notes are on the crystal's structure and ground state.", "The crystal's relaxation moved far from the starting structure.", "Learned potentials relaxed some other structures of this formula and put them higher, and DFT didn't calculate them, so one may still be lower."]}, "run_times": {"this_property": ["Drawing of randomly displaced supercells: 2 s on 4 vCPUs (AMD EPYC).", "r²SCAN+rVV10 single point, 120 runs: from 5 s (44 atoms, 2×2×2 k-mesh) to 16 s (55 atoms, 12 k-points) on 16 vCPUs (AMD EPYC), summing to 21 min.", "r²SCAN+rVV10 single point, 12 runs (33 atoms, 12 k-points): 14 to 17 s each on 4 vCPUs (AMD EPYC), summing to 3.1 min.", "r²SCAN DFPT permittivity and Born charges with their ground state (11 atoms, 105 k-points, further k-points of its own for the field's response): 16 s on 16 vCPUs (AMD EPYC).", "phono3py and our own script, phonon Boltzmann transport with three-phonon scattering and randomly sampled four-phonon processes, after a fit of force constants to given forces (11 atoms, 770 three-phonon q-points): 17 min on 16 vCPUs (AMD EPYC).", "Together these used 10 vCPU-hours."]}}